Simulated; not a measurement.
{"formula": "SrLa2MgCo", "space_group": "P4/mmm", "property": "optical response and colour of a metal", "method": {"name": "r²SCAN", "program": "dft", "known_error": "In our tests on 21 metals, its reflectance near 633 nm missed the measured one by 4 percentage points in the median, but by 19 to 28 in copper, TiN and AuAl₂, and in an earlier test by 38 in VN."}, "notes": ["The spectrum is that of independent particles, without local fields or spin–orbit coupling. The free electrons' damping isn't calculated, but taken as 0.1 eV. The transitions between bands are smeared by 0.1 eV, and their lifetimes, which would smooth peaks and dips, are left out.", "A reflectance is a flat surface's at normal incidence, and the colour is that of its mirror reflection in daylight. They and ε are means over polarisations. The film is free-standing and has that mean ε, and the sunlight is AM1.5G. The sphere is far smaller than the wavelength, and a value for a range is a mean over photon energy.", "r²SCAN misplaces the f levels of La, so the transitions from or to them are unreliable.", "The lowest plasmon is taken as the first energy at which ε₁ rises through zero with an ε₂ under 2, or under 5 if that zero is sharp. The strongest peak of energy loss can lie far higher. Over 8 eV ε₁ often grazes zero, so the plasmon can be many eV wide, and another zero could have counted. Its energy hasn't been tested against measurement.", "The remaining notes are on the crystal's structure and ground state.", "r²SCAN puts the magnetic metals Cr, Fe and Co too low in energy beside many of their compounds, so one that has been made can seem unstable, most of all where that element is among its competing phases."], "structure": {"cell": {"a": 5.364, "c": 5.463}, "sites": [["Sr", "1a", 0, 0, 0], ["La", "2e", 0, 0.5, 0.5], ["Mg", "1c", 0.5, 0.5, 0], ["Co", "1d", 0.5, 0.5, 0.5]], "relaxed_in": "r²SCAN", "starting_structure": "a calculated one from the Alexandria database"}, "values": {"unscreened_plasma_energy_of_free_electrons_eV": 3.03, "least_unscreened_plasma_energy_over_polarisations_eV": 2.66, "polarisation_of_plasmon_and_onset": "across c", "lowest_plasmon_eV": 10.49, "interband_onset_eV": null, "reflectance_percent": {"450 nm": 53, "550 nm": 53, "633 nm": 56, "650 nm": 57}, "permittivity_at_633_nm": {"ε1": -4.2, "ε2": 15}, "interband_ε2": {"0.5 eV": 54, "0.75 eV": 40, "1 eV": 32, "1.25 eV": 27, "1.5 eV": 24, "2 eV": 15, "3 eV": 8.6, "5 eV": 3.4}, "plasmonic_quality_−ε1/ε2_at_633_nm": 0.27, "colour_CIELAB": {"L*": 78, "a*": 1, "b*": 0, "C*": 1}, "sunlight_absorbed_by_an_opaque_piece_percent": 41, "daylight_through_a_10_nm_film_percent": 29, "width_of_hyperbolic_range_eV": 0.0, "absorption_of_a_small_sphere_in_water_um2_per_um3": {"400 to 700 nm": 23, "700 to 1350 nm": 5.9}, "mean_interband_ε2_from_800_to_2500_nm": 34}, "ground_state": {"method": "r²SCAN", "program": "dft", "energy_above_hull_meV_per_atom": 109, "magnetic_order": "none"}, "notes_on_the_results": {"notes": ["The free electrons' plasma energy is 3.03 eV (3.2 across c and 2.7 along c). The plasmon is given for light polarised across c, where the crystal conducts best. That polarisation's ε₁ first rises through zero at 0.93 eV, but with an ε₂ of 31 that is too damped to count as a plasmon. The lowest zero that is sharp, or has little loss, is the plasmon at 10.49 eV. By axis, the lowest plasmons are: none under 8 eV (a zero at 0.93 eV is too damped) across c and 5.11 eV (a zero at 0.58 eV is too damped) along c.", "For light polarised across c, the ε₂ of the transitions between bands is already over 1 at 0.3 eV, the lowest energy that is looked at, so no onset is given. A clear window, in which it stays under 1 just above the plasmon, is looked for only where the plasmon lies under 5 eV.", "At 633 nm, depending on the polarisation, it reflects 57% across c and 54% along c, a contrast of 3 points.", "The absorption of a small sphere of it in water has no strong, clear peak between 0.5 and 5 eV, but rises to 124 μm² per μm³ by 5 eV. The sphere's plasmon needs ε₁ near −3.5 and a small ε₂.", "From 5.11 eV to 5.42 eV, ε₁ is negative for one polarisation and positive for another, and that is the widest of several such stretches. But to count as hyperbolic it has to be larger in size than ε₂ in both, and no such range is 0.05 eV wide. Within that stretch it comes nearest at 5.24 eV, where ε is −3.3 + 3.6i across c and 1.0 + 3.3i along c."]}, "run_times": {"this_property": ["r²SCAN single point with independent-particle optics (5 atoms, 360 k-points, 180-point k-mesh for the optics, 109 bands, k·p interpolation between the k-points): 36 s on 4 vCPUs (AMD EPYC)."]}}